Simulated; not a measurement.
{"material": "amorphous SiO₂/largely crystalline HfO₂ with an oxide layer of 50% Lu and 50% Yb", "family": "dipole layers between amorphous silica and largely crystalline hafnia", "design": {"dopant": "Lu", "codopant": "Yb", "share": 50}, "added_cations_1e14_per_cm2": {"Lu": 3.63, "Yb": 3.63}, "method": "Learned potentials made this structure. NEP89 quenched the two films, and PET-MAD relaxed them, and then, with every mass set to 25 u, melted the middle of the stack at 5000 K, held it at 3200 K for 4.5 ps, cooled it to 1400 K in 9 ps and then to 100 K, and relaxed it. r²SCAN in VASP at 420 eV (PAW, Γ point, dipole correction) then relaxed it for up to 12 steps, towards 0.12 eV/Å. Atoms tagged 0 stayed where the potentials put them, and those tagged 2 moved as one body. A threshold shift is the vacuum step of a blank, which is the same stack with a layer of HfO₂, less this stack's. The learned potential is poor for open 4f shells, so it melted Lu in place of Yb, and only the DFT relaxation tells the two apart. There Yb is trivalent, with its 4f electrons held in the core, so their levels are left out of the gap. Our DFT code has no PAW file of Eu, Gd or Yb with 4f in the core, so VASP calculated these cells. The undoped ones are our DFT code's.", "check_against_measurements": "This method missed its check: for six elements, differences between mean shifts were 0.32 V off, where 0.25 was allowed and predicting no change gives 0.44. That supports a large change's direction, and not its size. The other quantities are unchecked. No measured shift was compared for Lu. No measured shift was compared for Yb.", "limits": "There is no silicon channel, gate metal or fixed charge, and the layer was put at the interface by hand. The potentials have no explicit long-range electrostatics. PET-MAD's energies favour large dipoles more than r²SCAN's do, so it probably exaggerates differences between layers. The slab's free faces can set its gap. The melt's height is fixed by an assumed volume for each oxide, which the added thickness mostly repeats.", "note": "This is one small glass. Its step scatters from glass to glass by 0.6 to 1.2 V, depending on the layer, so only the mean of many is a prediction. A state's shares are of its weight inside VASP's PAW spheres, and another division would give other shares.", "zero_of_the_shifts": "The blank only adds HfO₂ to HfO₂, which should shift nothing, yet its vacuum step lies 0.26 ± 0.05 V from that of the stack with no layer, for an unknown cause. So the zero of these shifts is unsure by about that much, and those from the blank were mostly more negative than the measured ones.", "threshold_shift_of_all_cells_V": {"mean": -0.288, "standard_error": 0.083, "cells": 128, "mean_from_the_stack_with_no_layer": -0.023}, "r2SCAN": {"vacuum_step_hafnia_less_silica_eV": -3.202, "slab_gap_eV": 2.932, "highest_filled_state_shares": {"O": 0.89, "Si": 0.0, "Hf": 0.0, "Lu": 0.0, "Yb": 0.1}, "lowest_empty_state_shares": {"O": 0.14, "Si": 0.0, "Hf": 0.86, "Lu": 0.0, "Yb": 0.0}, "threshold_shift_V": 1.199, "largest_force_left_eV_per_angstrom": 0.923, "dopants": {"Lu": {"effective_coordination_number": 5.22, "oxygen_bond_angstrom": 2.181, "share_of_its_oxygens_on_Si": 0.32, "share_of_its_oxygens_on_Hf": 0.74}, "Yb": {"effective_coordination_number": 5.33, "oxygen_bond_angstrom": 2.187, "share_of_its_oxygens_on_Si": 0.43, "share_of_its_oxygens_on_Hf": 0.67}}, "Si_O_Si_bridges": 41, "oxygens_on_one_Si": 14, "O_O_bonds": 0}, "structure_from_the_learned_potentials": {"cell_angstrom": [10.5, 10.5, 30.0], "elements": "O O Si O Si Si Si O O O O Si O O O O O O O Si O Si O Si O Si Si O O Si O Si O O O O O Si O O Si O Si Si O O Si O O O O Si Si O O O Si O Si O O O O O O O O Si O Si Si O Hf O O Hf O Hf O O Hf O Hf O O O O O Hf Hf O O Hf O O O O Hf O O Hf O O O O O O O Hf Hf O O O O Hf O Hf O Hf Hf O O Hf Hf Hf O O Hf O O Hf O Hf O O O O Hf O Hf O O O O Lu O Yb Lu O O O Lu O O Lu Yb Yb O O Yb O O O O", "tags": "01110001101101101001010101101101101111000100010111111011000110001001110122111111122221211221121121211211112212212122222112221121222221112211212111111111111111111111", "positions_angstrom": [[1.367, 3.552, 9.319], [0.318, 3.086, 11.85], [6.885, 4.885, 9.849], [1.643, 6.841, 13.414], [2.68, 0.043, 7.524], [1.785, 3.06, 7.823], [7.221, 2.867, 6.208], [3.828, 0.392, 11.508], [8.851, 9.303, 11.258], [1.906, 1.447, 7.756], [6.145, 9.597, 11.617], [4.538, 9.515, 11.98], [5.672, 4.278, 8.911], [8.103, 6.658, 17.551], [4.312, 9.273, 13.542], [3.459, 10.0, 8.87], [10.108, 0.248, 15.121], [0.466, 3.497, 6.898], [2.461, 7.602, 8.85], [1.022, 0.561, 15.984], [6.526, 1.433, 5.807], [6.414, 6.239, 12.53], [8.234, 2.994, 7.56], [7.487, 10.043, 10.835], [9.153, 5.465, 6.83], [7.79, 8.144, 14.231], [7.705, 3.655, 14.047], [6.089, 9.77, 7.041], [7.7, 1.124, 11.014], [6.934, 2.427, 11.518], [8.081, 5.749, 9.149], [10.443, 8.974, 11.119], [9.275, 3.382, 14.182], [5.876, 3.805, 6.421], [6.988, 3.798, 15.535], [1.747, 5.219, 11.263], [5.023, 6.261, 13.312], [1.578, 3.628, 10.932], [10.291, 7.312, 8.143], [7.688, 7.738, 7.618], [4.943, 3.433, 7.732], [6.712, 7.467, 15.224], [8.811, 6.591, 7.951], [9.366, 3.856, 6.678], [3.839, 0.305, 6.376], [3.859, 8.385, 11.008], [5.399, 0.698, 6.773], [2.865, 2.817, 11.409], [6.271, 5.902, 10.968], [4.138, 1.821, 13.673], [4.991, 9.865, 16.735], [0.826, 6.225, 12.131], [0.018, 3.884, 13.252], [5.242, 8.067, 8.831], [7.561, 3.682, 10.709], [7.417, 7.521, 12.785], [3.756, 8.474, 9.402], [8.5, 3.417, 5.288], [6.584, 8.789, 8.208], [5.35, 2.481, 11.328], [0.128, 7.351, 11.239], [1.533, 9.385, 7.228], [3.312, 3.668, 7.521], [7.314, 9.8, 9.257], [7.153, 2.469, 13.139], [0.505, 9.265, 9.62], [5.182, 1.82, 7.963], [8.554, 10.487, 15.598], [10.079, 5.382, 12.765], [4.016, 1.898, 12.076], [1.046, 8.33, 8.406], [0.683, 9.627, 12.366], [8.384, 9.664, 23.177], [4.886, 0.599, 24.704], [2.784, 1.642, 18.667], [1.258, 0.309, 19.327], [1.272, 9.484, 21.036], [4.897, 5.503, 18.899], [10.223, 9.112, 18.843], [1.493, 1.688, 20.824], [10.252, 2.953, 20.619], [10.131, 5.532, 22.896], [1.379, 4.412, 23.181], [3.134, 0.276, 22.893], [3.132, 5.523, 22.886], [1.369, 6.956, 20.783], [10.134, 0.281, 22.885], [9.81, 1.256, 19.772], [9.781, 7.746, 17.149], [6.633, 6.999, 24.278], [1.381, 0.598, 24.706], [10.217, 6.654, 18.85], [2.938, 3.144, 16.972], [1.379, 3.04, 24.655], [1.956, 9.84, 15.442], [7.22, 5.07, 13.433], [4.878, 3.041, 24.659], [8.418, 5.554, 19.242], [3.131, 2.997, 22.699], [4.952, 4.238, 20.948], [6.454, 2.927, 20.554], [8.38, 5.851, 24.712], [1.531, 4.521, 17.141], [1.473, 4.174, 20.946], [3.42, 4.058, 18.872], [4.847, 1.642, 20.524], [10.132, 8.254, 22.698], [6.632, 8.252, 22.695], [6.76, 8.252, 20.646], [10.133, 7.002, 24.284], [4.883, 5.85, 24.7], [4.878, 9.049, 21.034], [10.134, 3.005, 22.698], [5.163, 6.369, 17.163], [3.133, 6.996, 24.274], [3.133, 8.249, 22.69], [10.134, 1.748, 24.279], [6.634, 0.28, 22.887], [6.634, 1.746, 24.283], [3.161, 2.779, 20.502], [8.412, 9.466, 20.963], [8.384, 0.598, 24.705], [1.382, 9.663, 23.177], [3.133, 1.746, 24.283], [10.206, 8.003, 20.576], [2.078, 1.769, 15.788], [8.382, 8.293, 24.651], [2.977, 8.247, 20.574], [4.882, 8.291, 24.648], [8.385, 3.04, 24.653], [4.882, 4.408, 23.18], [6.634, 5.527, 22.889], [8.383, 4.415, 23.183], [2.924, 9.576, 19.072], [6.569, 9.354, 18.967], [7.951, 1.278, 16.365], [1.385, 8.292, 24.65], [4.884, 9.662, 23.177], [6.352, 6.548, 19.726], [6.744, 2.631, 17.205], [1.385, 5.85, 24.707], [9.952, 4.187, 19.093], [6.628, 3.001, 22.702], [8.283, 3.897, 20.992], [8.455, 10.493, 18.839], [4.904, 2.124, 17.094], [6.274, 8.206, 17.117], [1.955, 5.573, 15.252], [3.425, 6.715, 19.363], [0.907, 7.244, 16.217], [9.296, 7.878, 14.821], [4.69, 0.297, 18.648], [3.795, 4.484, 15.745], [8.523, 6.864, 20.77], [0.758, 8.614, 14.159], [3.951, 0.178, 14.988], [1.462, 5.426, 19.135], [6.996, 1.623, 19.008], [7.687, 9.814, 14.399], [5.57, 5.541, 15.181], [0.472, 0.604, 17.478], [6.692, 4.141, 18.691], [8.46, 9.394, 16.86], [1.289, 3.986, 14.19]]}, "structure_after_r2SCAN": {"cell_angstrom": [10.5, 10.5, 30.0], "elements": "O O Si O Si Si Si O O O O Si O O O O O O O Si O Si O Si O Si Si O O Si O Si O O O O O Si O O Si O Si Si O O Si O O O O Si Si O O O Si O Si O O O O O O O O Si O Si Si O Hf O O Hf O Hf O O Hf O Hf O O O O O Hf Hf O O Hf O O O O Hf O O Hf O O O O O O O Hf Hf O O O O Hf O Hf O Hf Hf O O Hf Hf Hf O O Hf O O Hf O Hf O O O O Hf O Hf O O O O Lu O Yb Lu O O O Lu O O Lu Yb Yb O O Yb O O O O", "tags": "01110001101101101001010101101101101111000100010111111011000110001001110122111111122221211221121121211211112212212122222112221121222221112211212111111111111111111111", "positions_angstrom": [[1.367, 3.552, 9.319], [0.331, 3.118, 11.879], [6.872, 4.914, 9.838], [1.656, 6.878, 13.411], [2.68, 0.043, 7.524], [1.785, 3.06, 7.823], [7.221, 2.867, 6.208], [3.763, 0.402, 11.488], [8.865, 9.382, 11.267], [1.906, 1.447, 7.756], [6.138, 9.658, 11.616], [4.531, 9.549, 11.954], [5.672, 4.278, 8.911], [8.192, 6.845, 17.475], [4.287, 9.345, 13.53], [3.459, 10.0, 8.87], [10.199, 0.43, 15.037], [0.466, 3.497, 6.898], [2.461, 7.602, 8.85], [1.104, 0.715, 15.916], [6.526, 1.433, 5.807], [6.506, 6.359, 12.482], [8.234, 2.994, 7.56], [7.491, 10.09, 10.823], [9.153, 5.465, 6.83], [7.923, 8.278, 14.156], [7.702, 3.734, 13.999], [6.089, 9.77, 7.041], [7.714, 1.167, 11.042], [6.903, 2.462, 11.492], [8.081, 5.749, 9.149], [10.434, 9.016, 11.112], [9.25, 3.346, 14.148], [5.876, 3.805, 6.421], [7.029, 3.912, 15.51], [1.688, 5.257, 11.257], [5.139, 6.431, 13.308], [1.562, 3.664, 10.92], [10.291, 7.312, 8.143], [7.688, 7.738, 7.618], [4.943, 3.433, 7.732], [6.843, 7.632, 15.179], [8.811, 6.591, 7.951], [9.366, 3.856, 6.678], [3.839, 0.305, 6.376], [3.868, 8.393, 11.013], [5.399, 0.698, 6.773], [2.861, 2.884, 11.41], [6.285, 5.963, 10.95], [4.192, 1.865, 13.598], [5.071, 10.045, 16.682], [0.795, 6.26, 12.152], [0.017, 3.902, 13.277], [5.242, 8.067, 8.831], [7.54, 3.727, 10.724], [7.537, 7.62, 12.73], [3.756, 8.474, 9.402], [8.5, 3.417, 5.288], [6.584, 8.789, 8.208], [5.332, 2.438, 11.212], [0.09, 7.397, 11.288], [1.533, 9.385, 7.228], [3.312, 3.668, 7.521], [7.314, 9.8, 9.257], [7.024, 2.585, 13.128], [0.505, 9.265, 9.62], [5.182, 1.82, 7.963], [8.648, 10.639, 15.516], [10.076, 5.408, 12.827], [4.006, 1.922, 11.999], [1.046, 8.33, 8.406], [0.718, 9.667, 12.349], [8.434, 9.83, 23.059], [4.936, 0.765, 24.586], [2.854, 1.795, 18.598], [1.325, 0.488, 19.241], [1.331, 9.659, 20.945], [4.973, 5.65, 18.844], [10.314, 9.296, 18.754], [1.556, 1.863, 20.725], [10.308, 3.125, 20.498], [10.181, 5.697, 22.777], [1.429, 4.578, 23.063], [3.184, 0.442, 22.774], [3.182, 5.689, 22.768], [1.431, 7.147, 20.68], [10.184, 0.447, 22.766], [9.884, 1.413, 19.693], [9.864, 7.892, 17.077], [6.684, 7.165, 24.159], [1.432, 0.764, 24.587], [10.267, 6.83, 18.799], [3.06, 3.268, 16.922], [1.429, 3.206, 24.537], [2.015, 9.943, 15.454], [7.3, 5.192, 13.414], [4.929, 3.207, 24.541], [8.489, 5.742, 19.173], [3.181, 3.163, 22.581], [5.009, 4.408, 20.864], [6.533, 3.105, 20.448], [8.431, 6.017, 24.593], [1.638, 4.61, 17.101], [1.512, 4.339, 20.842], [3.485, 4.225, 18.807], [4.912, 1.845, 20.395], [10.182, 8.42, 22.58], [6.683, 8.418, 22.576], [6.827, 8.44, 20.536], [10.183, 7.167, 24.165], [4.933, 6.016, 24.582], [4.938, 9.223, 20.938], [10.184, 3.171, 22.579], [5.246, 6.468, 17.104], [3.184, 7.162, 24.156], [3.183, 8.415, 22.572], [10.184, 1.914, 24.161], [6.685, 0.446, 22.769], [6.684, 1.912, 24.164], [3.225, 2.95, 20.4], [8.467, 9.651, 20.862], [8.434, 0.764, 24.587], [1.433, 9.829, 23.058], [3.183, 1.912, 24.165], [10.27, 8.189, 20.482], [2.23, 1.875, 15.759], [8.432, 8.459, 24.532], [3.042, 8.413, 20.467], [4.932, 8.457, 24.53], [8.435, 3.206, 24.535], [4.932, 4.574, 23.062], [6.684, 5.693, 22.771], [8.433, 4.581, 23.064], [2.995, 9.767, 19.006], [6.657, 9.544, 18.86], [8.013, 1.407, 16.312], [1.435, 8.457, 24.531], [4.934, 9.828, 23.058], [6.418, 6.746, 19.61], [6.864, 2.768, 17.177], [1.435, 6.016, 24.588], [9.984, 4.362, 18.999], [6.678, 3.167, 22.584], [8.342, 4.104, 20.917], [8.558, 10.665, 18.744], [5.018, 2.29, 17.128], [6.326, 8.329, 17.065], [2.036, 5.656, 15.212], [3.52, 6.876, 19.312], [0.982, 7.3, 16.216], [9.431, 8.033, 14.761], [4.756, 0.455, 18.57], [3.902, 4.64, 15.699], [8.574, 7.065, 20.679], [0.912, 8.702, 14.117], [4.001, 0.291, 14.976], [1.525, 5.603, 19.036], [7.146, 1.797, 18.974], [7.802, 9.954, 14.308], [5.675, 5.692, 15.099], [0.508, 0.816, 17.4], [6.762, 4.308, 18.636], [8.569, 9.552, 16.787], [1.25, 4.037, 14.278]]}, "run_times": ["melt and quench of 2 cells with the learned potential PET-MAD, 64 runs (164 atoms): 2,031 to 5,452 s each on 4 vCPUs (AMD EPYC, Intel Xeon).", "r²SCAN relaxation in VASP, 128 runs (164 atoms): 2,058 to 8,592 s each on 16 vCPUs (AMD EPYC, Intel Xeon).", "HSE06 single point in VASP, 4 runs (164 atoms): 1,301 to 2,022 s each on 16 vCPUs (AMD EPYC, Intel Xeon)."]}